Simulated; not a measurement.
{"formula": "CaMg2In3", "space_group": "P6_3/mmc", "property": "optical response and colour of a metal", "method": {"name": "r²SCAN", "program": "dft", "known_error": "In our tests on 21 metals, its reflectance near 633 nm missed the measured one by 4 percentage points in the median, but by 19 to 28 in copper, TiN and AuAl₂, and in an earlier test by 38 in VN."}, "notes": ["The spectrum is that of independent particles, without local fields or spin–orbit coupling. The free electrons' damping isn't calculated, but taken as 0.1 eV. The transitions between bands are smeared by 0.1 eV, and their lifetimes, which would smooth peaks and dips, are left out.", "A reflectance is a flat surface's at normal incidence, and the colour is that of its mirror reflection in daylight. They and ε are means over polarisations. The film is free-standing and has that mean ε, and the sunlight is AM1.5G. The sphere is far smaller than the wavelength, and a value for a range is a mean over photon energy.", "The lowest plasmon is taken as the first energy at which ε₁ rises through zero with an ε₂ under 2, or under 5 if that zero is sharp. The strongest peak of energy loss can lie far higher. Over 8 eV ε₁ often grazes zero, so the plasmon can be many eV wide, and another zero could have counted. Its energy hasn't been tested against measurement."], "values": {"unscreened_plasma_energy_of_free_electrons_eV": 4.52, "least_unscreened_plasma_energy_over_polarisations_eV": 3.7, "polarisation_of_plasmon_and_onset": "across c", "lowest_plasmon_eV": 11.28, "interband_onset_eV": null, "reflectance_percent": {"450 nm": 76, "550 nm": 77, "633 nm": 80, "650 nm": 79}, "permittivity_at_633_nm": {"ε1": -26, "ε2": 22}, "interband_ε2": {"0.5 eV": 85, "0.75 eV": 93, "1 eV": 81, "1.25 eV": 51, "1.5 eV": 46, "2 eV": 20, "3 eV": 7.6, "5 eV": 2.6}, "plasmonic_quality_−ε1/ε2_at_633_nm": 1.2, "colour_CIELAB": {"L*": 91, "a*": 1, "b*": 1, "C*": 2}, "sunlight_absorbed_by_an_opaque_piece_percent": 23, "daylight_through_a_10_nm_film_percent": 19, "width_of_hyperbolic_range_eV": 0.0, "absorption_of_a_small_sphere_in_water_um2_per_um3": {"400 to 700 nm": 10, "700 to 1350 nm": 2.4}, "mean_interband_ε2_from_800_to_2500_nm": 71}, "structure": {"cell": {"a": 5.111, "c": 13.345}, "sites": [["Ca", "2b", 0, 0, 0.25], ["Mg", "4f", "1/3", "2/3", 0.0927], ["In", "2a", 0, 0, 0], ["In", "4f", "1/3", "2/3", 0.6388]], "relaxed_in": "r²SCAN", "starting_structure": "a calculated one from the Alexandria database"}, "ground_state": {"method": "r²SCAN", "program": "dft", "energy_above_hull_meV_per_atom": 89, "magnetic_order": "none"}, "notes_on_the_results": {"notes": ["The free electrons' plasma energy is 4.52 eV (4.9 across c and 3.7 along c). The plasmon is given for light polarised across c, where the crystal conducts best. With the transitions between bands, the lowest plasmon lies at 11.28 eV, where that polarisation's ε₁ rises through zero and ε₂, with the free electrons' part, is 0.14.", "Up to 8 eV, the mean ε₂ of the transitions between bands has a local peak of 101 at 0.8 eV. For light polarised across c, the ε₂ of the transitions between bands is already over 1 at 0.3 eV, the lowest energy that is looked at, so no onset is given. A clear window, in which it stays under 1 just above the plasmon, is looked for only where the plasmon lies under 5 eV.", "The absorption of a small sphere of it in water has no strong, clear peak between 0.5 and 5 eV, but rises to 154 μm² per μm³ by 5 eV. The sphere's plasmon needs ε₁ near −3.5 and a small ε₂.", "From 0.34 eV to 0.89 eV, ε₁ is negative for one polarisation and positive for another. But to count as hyperbolic it has to be larger in size than ε₂ in both, and no such range is 0.05 eV wide. Within that stretch it comes nearest at 0.44 eV, where ε is −96 + 121i across c and 31 + 114i along c."]}, "run_times": {"this_property": ["r²SCAN single point with independent-particle optics (12 atoms, 324 k-points, 164 bands, k·p interpolation between the k-points): 2.0 min on 4 vCPUs (AMD EPYC)."]}}